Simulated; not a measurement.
{"title": "The residual resistivity of HfN (rock salt) with O on sites of N, 2.9 for each 100 of all its sites, which is 6% of its N sites", "composition, at.%": {"Hf": 50.0, "N": 47.1, "O": 2.9}, "the perfect crystal": "HfN (rock salt), Fm-3m (225)", "series": ["The residual resistivity of HfN (rock salt) with O on sites of N", "The residual resistivity of HfN (rock salt) with defects, about 3 for each 100 of all the crystal's sites", "The residual resistivity of nitrides with O on sites of N, about 3 for each 100 of all the crystal's sites"], "method": "The Kubo–Greenwood formula, summed by our own script on the levels and velocities of plane-wave PAW DFT in VASP 6.6.1, in r²SCAN, PBEsol and LDA, all on structures that PBEsol relaxed at 520 eV on 2×2×2 k-points. Each method has one self-consistent run on each cell, on 8 other inequivalent k-points, at 400 eV, with a Gaussian smearing of 0.1 eV and the PBE PAW datasets N, O and Hf_pv. The runs have no spin, and no moments were tried. A periodic cell conducts perfectly by itself, so each one's conductivity, as a mean over directions, was summed with an added scattering rate η of 0.1 to 0.5 eV (a Lorentzian's half width), and fitted to 1/(ρ + aη) + cη. The result is the cells' mean ρ, and the extrapolation is our own. The atoms are at rest, so it leaves out phonons, as well as grain boundaries, surfaces, spin–orbit coupling and localisation beyond the cell.", "structures found by": "Three supercells of different shapes each had 104 Hf and 104 N sites. In each, 6 random N atoms were replaced by O. Each cell was shaken and relaxed on the learned potential PET-MAD, and PBEsol then relaxed its atoms and its cell. The disorder is frozen in, and wasn't annealed. We didn't calculate whether the crystal would hold so much, or would hold it in this form, so a real film may instead have other defects, clusters or a second phase.", "our tests": "We compared about 680 of our results with about 3 defects for each 100 sites, in PBEsol, with the dilute limit by another method and program, which they needn't match exactly. In hosts with ample carriers, about 530 defects with no spin gave a median of 0.99 times that limit, with four fifths between 0.78 and 1.22 times, and all between 0.3 and 2.5. Another 70 weak scatterers, whose limit is under 5 µΩ·cm, gave 0.8 to 2.3 times, and 34 that were run with spin 0.2 to 1.9. In semimetals and other hosts with few carriers, 46 gave 0.1 to 3.3 times. That leaves out the cases that we call unresolved and ten whose guests lay in another place, and no larger amount was compared. The functionals share these errors, so their spread is no bound on them.", "lab check": "This method narrowly passed its lab check on crystals. r²SCAN (or PBEsol, for three with moments) was off by a factor of 1.32 on average, where our limit for passing is 1.35, against the measured residual resistivities of 21 crystals with 2 to 26% of vacancies or solutes. It gave 0.6 to 1.3 times the measured value, but 3.5 times for one nitride whose perfect crystal is unstable. It put in the right order all ten pairs that differ only in amount, and whose measured values differ by over 20%. None had interstitials or exchanged atoms, and none was of NiAl, TiN, Ru, Mo, Rh or Ir.", "doubts": ["Some of these results are doubtful; see the notes after them."], "results": {"r²SCAN": {"the residual resistivity, in µΩ·cm": 9.1, "the same from each cell alone, µΩ·cm": [10.5, 9.5, 7.3], "the same from η of 0.2 to 0.6 eV, µΩ·cm": 10.8, "the same for the perfect crystal, which should give zero, µΩ·cm": 0.1, "states at the Fermi level, per eV and atom": 0.28, "the perfect crystal's states there": 0.28}, "PBEsol": {"the residual resistivity, in µΩ·cm": 8.5, "the same from each cell alone, µΩ·cm": [9.9, 9.0, 6.6], "the same from η of 0.2 to 0.6 eV, µΩ·cm": 10.2, "the same for the perfect crystal, which should give zero, µΩ·cm": 0.1, "states at the Fermi level, per eV and atom": 0.29, "the perfect crystal's states there": 0.29}, "LDA": {"the residual resistivity, in µΩ·cm": 8.4, "the same from each cell alone, µΩ·cm": [9.8, 8.8, 6.7], "the same from η of 0.2 to 0.6 eV, µΩ·cm": 10.1, "the same for the perfect crystal, which should give zero, µΩ·cm": 0.1, "states at the Fermi level, per eV and atom": 0.29, "the perfect crystal's states there": 0.29}}, "the methods' range, as % of their mean": 8, "the resistivity over the number of defects for each 100 of all the sites, µΩ·cm": {"r²SCAN": 3.2, "PBEsol": 2.9, "LDA": 2.9}, "each element's rough share of the states at the Fermi level within the atoms' spheres, in r²SCAN, %": {"Hf": 83, "N": 16, "O": 1}, "the relaxed cells, in PBEsol": {"density, g/cm³": 14.1, "the perfect crystal's density, g/cm³": 14.1, "swelling over the perfect crystal with as many sites, % by volume (unsure by 0.5 points or more)": 0.0, "the largest principal strain of any cell against the perfect crystal, at equal volumes, % (unsure by up to 2 points)": 0.3, "rms move of the atoms from their sites, Å": 0.03, "shortest and typical distance from an atom of the first element to the nearest of the second, Å": {"O–O": [3.09, 4.79], "O–N": [3.11, 3.14], "O–Hf": [2.25, 2.3], "N–N": [3.13, 3.16], "N–Hf": [2.16, 2.23], "Hf–Hf": [3.05, 3.12]}}, "the first cell": {"vectors, Å": [[6.743, -8.98, 6.744], [-11.216, -6.719, -0.002], [4.495, -6.736, -11.24]], "atoms, Å": [["N", -2.23, -17.94, -4.5], ["N", -2.24, -8.98, -8.99], ["N", 6.75, -15.71, -2.25], ["N", 8.99, -13.47, -2.27], ["N", 0.03, -17.94, -2.27], ["N", 2.27, -11.22, -6.74], ["N", 4.49, -8.98, -6.74], ["N", -4.47, -13.45, -6.74], ["N", 2.26, -13.45, -4.51], ["N", 4.51, -11.22, -4.5], ["N", -4.48, -15.7, -4.5], ["N", 2.25, -15.71, -2.26], ["N", 4.49, -13.46, -2.25], ["N", 6.74, -11.23, -2.25], ["N", -2.22, -15.7, -2.26], ["N", -4.47, -8.99, -6.73], ["N", 4.5, -15.68, 0.0], ["N", 6.77, -13.47, 0.01], ["N", -2.23, -17.96, 0.02], ["N", 0.01, -8.99, -6.74], ["N", 2.25, -6.72, -6.73], ["N", -6.75, -11.21, -6.73], ["N", -2.23, -13.45, -4.51], ["N", -0.01, -11.21, -4.51], ["N", 2.26, -8.99, -4.5], ["N", 4.49, -6.73, -4.51], ["N", -4.46, -11.21, -4.51], ["N", 0.02, -13.46, -2.24], ["N", 2.26, -11.23, -2.23], ["N", 4.5, -8.97, -2.24], ["N", -4.49, -13.46, -2.24], ["N", 0.02, -15.69, 0.01], ["N", 4.49, -11.25, 0.0], ["N", -4.48, -15.69, 0.0], ["N", -4.47, -6.71, -4.51], ["N", 4.48, -13.47, 2.24], ["N", 6.75, -11.23, 2.25], ["N", -2.23, -15.69, 2.24], ["N", -2.24, -8.98, -4.51], ["N", 0.01, -6.73, -4.5], ["N", -6.74, -8.97, -4.51], ["N", -2.24, -11.21, -2.23], ["N", 0.01, -8.98, -2.24], ["N", 2.26, -6.72, -2.25], ["N", -6.73, -11.22, -2.24], ["N", -2.23, -13.46, 0.0], ["N", 0.02, -11.22, 0.0], ["N", 2.26, -8.96, 0.0], ["N", -4.49, -11.22, 0.01], ["N", 0.03, -13.46, 2.24], ["N", 2.26, -11.23, 2.23], ["N", 4.49, -8.96, 2.24], ["N", -4.49, -13.46, 2.23], ["N", -6.73, -6.72, -2.25], ["N", 2.26, -13.46, 4.51], ["N", 4.5, -11.22, 4.5], ["N", -4.47, -15.7, 4.5], ["N", -4.48, -8.97, -2.24], ["N", -2.24, -6.73, -2.24], ["N", 0.02, -4.49, -2.25], ["N", -8.97, -8.97, -2.26], ["N", -2.23, -8.96, 0.0], ["N", -0.01, -6.73, 0.0], ["N", 2.26, -4.5, 0.01], ["N", -6.73, -8.96, 0.0], ["N", -2.23, -11.22, 2.23], ["N", 0.01, -8.97, 2.24], ["N", 2.26, -6.74, 2.24], ["N", -6.73, -11.22, 2.22], ["N", -2.23, -13.45, 4.52], ["N", 0.0, -11.21, 4.51], ["N", 2.25, -8.97, 4.5], ["N", 4.49, -6.73, 4.51], ["N", 0.03, -17.93, -6.72], ["N", -6.74, -4.48, -0.02], ["N", 6.76, -17.95, -4.5], ["N", 8.98, -15.72, -4.5], ["N", 0.02, -20.2, -4.5], ["N", -4.47, -6.73, 0.0], ["N", -2.24, -4.49, 0.0], ["N", -0.01, -2.23, 0.0], ["N", -8.97, -6.73, 0.0], ["N", -4.48, -8.97, 2.23], ["N", -2.23, -6.72, 2.25], ["N", 0.01, -4.48, 2.24], ["N", -4.48, -15.7, -9.0], ["N", 2.25, -15.72, -6.72], ["N", 4.5, -13.46, -6.74], ["N", 6.73, -11.22, -6.75], ["N", -2.22, -15.71, -6.73], ["N", 4.51, -15.71, -4.5], ["N", 6.75, -13.47, -4.5], ["N", -2.24, -13.45, -8.99], ["N", 0.0, -11.21, -8.99], ["N", 2.26, -8.98, -9.0], ["N", 4.5, -6.74, -8.99], ["N", -4.47, -11.2, -9.0], ["N", 0.01, -13.46, -6.73], ["O", 0.03, -15.73, -4.5], ["O", -2.23, -11.21, -6.74], ["O", 2.25, -13.45, 0.0], ["O", 2.25, -4.49, -4.5], ["O", 4.51, -6.73, 0.0], ["O", 2.24, -17.93, -4.51], ["Hf", 6.74, -13.47, -6.76], ["Hf", 2.26, -20.26, -4.49], ["Hf", 4.57, -17.95, -4.49], ["Hf", 6.74, -15.7, -4.5], ["Hf", 8.99, -13.47, -4.5], ["Hf", 0.01, -13.45, -8.98], ["Hf", 2.26, -11.22, -9.0], ["Hf", 4.5, -8.98, -8.99], ["Hf", -2.22, -17.93, -6.75], ["Hf", 0.02, -15.7, -6.82], ["Hf", 2.25, -13.48, -6.75], ["Hf", 4.49, -11.22, -6.75], ["Hf", -0.06, -18.03, -4.5], ["Hf", 2.33, -15.64, -4.49], ["Hf", 4.51, -13.47, -4.49], ["Hf", 6.76, -11.23, -4.5], ["Hf", 0.03, -20.19, -2.25], ["Hf", 2.26, -17.94, -2.19], ["Hf", 4.49, -15.71, -2.25], ["Hf", 6.74, -13.47, -2.24], ["Hf", -4.48, -13.45, -8.99], ["Hf", -2.24, -11.22, -9.06], ["Hf", 0.0, -8.98, -8.99], ["Hf", 2.26, -6.74, -8.99], ["Hf", -4.47, -15.69, -6.75], ["Hf", -2.22, -13.53, -6.75], ["Hf", 0.09, -11.23, -6.76], ["Hf", 2.25, -8.96, -6.76], ["Hf", 4.49, -6.74, -6.74], ["Hf", -2.3, -15.69, -4.5], ["Hf", 0.0, -13.4, -4.49], ["Hf", 2.25, -11.22, -4.49], ["Hf", 4.52, -8.98, -4.49], ["Hf", -2.22, -17.94, -2.24], ["Hf", 0.03, -15.7, -2.18], ["Hf", 2.26, -13.48, -2.32], ["Hf", 4.5, -11.21, -2.25], ["Hf", 0.02, -17.94, -0.01], ["Hf", 2.26, -15.77, -0.02], ["Hf", 4.58, -13.46, 0.0], ["Hf", 6.74, -11.22, 0.0], ["Hf", -4.55, -11.21, -6.76], ["Hf", -2.22, -8.9, -6.75], ["Hf", 0.01, -6.74, -6.74], ["Hf", 2.25, -4.49, -6.82], ["Hf", -4.47, -13.46, -4.49], ["Hf", -2.25, -11.22, -4.42], ["Hf", 0.0, -8.98, -4.5], ["Hf", 2.24, -6.8, -4.49], ["Hf", -4.48, -15.7, -2.24], ["Hf", -2.23, -13.47, -2.27], ["Hf", 0.02, -11.22, -2.25], ["Hf", 2.26, -8.97, -2.25], ["Hf", 4.49, -6.73, -2.32], ["Hf", -2.23, -15.72, -0.01], ["Hf", -0.07, -13.46, -0.01], ["Hf", 2.25, -11.14, 0.0], ["Hf", 4.5, -9.05, 0.0], ["Hf", -2.23, -17.87, 2.25], ["Hf", 0.02, -15.71, 2.24], ["Hf", 2.27, -13.46, 2.32], ["Hf", 4.5, -11.21, 2.25], ["Hf", -6.65, -11.21, -4.48], ["Hf", -4.48, -8.96, -4.49], ["Hf", -2.24, -6.74, -4.49], ["Hf", -0.07, -4.49, -4.49], ["Hf", -4.49, -11.21, -2.25], ["Hf", -2.24, -8.97, -2.26], ["Hf", 0.02, -6.72, -2.26], ["Hf", 2.25, -4.49, -2.18], ["Hf", -4.4, -13.45, 0.0], ["Hf", -2.24, -11.2, 0.0], ["Hf", 0.01, -8.98, 0.0], ["Hf", 2.19, -6.75, -0.01], ["Hf", -4.48, -15.7, 2.25], ["Hf", -2.23, -13.47, 2.27], ["Hf", 0.02, -11.22, 2.25], ["Hf", 2.26, -8.97, 2.25], ["Hf", 4.49, -6.73, 2.32], ["Hf", -2.23, -15.71, 4.49], ["Hf", 0.01, -13.45, 4.5], ["Hf", 2.25, -11.22, 4.48], ["Hf", 4.5, -8.98, 4.49], ["Hf", -6.73, -8.98, -2.26], ["Hf", -4.49, -6.73, -2.25], ["Hf", -2.23, -4.48, -2.25], ["Hf", 0.01, -2.25, -2.25], ["Hf", -6.72, -11.14, -0.01], ["Hf", -4.48, -8.97, 0.0], ["Hf", -2.23, -6.73, 0.0], ["Hf", 0.0, -4.48, 0.0], ["Hf", -4.48, -11.22, 2.26], ["Hf", -2.23, -8.97, 2.26], ["Hf", 0.02, -6.72, 2.25], ["Hf", 2.25, -4.5, 2.24], ["Hf", -4.47, -13.45, 4.48], ["Hf", -2.23, -11.21, 4.42], ["Hf", 0.0, -8.98, 4.49], ["Hf", -8.98, -8.96, -0.01], ["Hf", -6.72, -6.73, 0.0], ["Hf", -4.48, -4.49, 0.0], ["Hf", -2.25, -2.24, 0.0], ["Hf", 0.02, -22.42, -4.5], ["Hf", -6.73, -8.96, 2.26]]}, "notes_on_the_results": {"doubts": ["In LDA a higher range of η moves the value by over 20%."]}, "run_times": ["relaxations with the learned potential PET-MAD, and not DFT, 4 runs (208 atoms): 17 to 39 s each on 4 vCPUs (AMD EPYC, Intel Xeon).", "PBEsol relaxation, in VASP, 4 runs (208 atoms): 1,002 to 1,918 s each on 32 vCPUs (AMD EPYC, Intel Xeon).", "r²SCAN single point with optical matrix elements, in VASP, 6 runs (208 atoms): 1,180 to 2,850 s each on 32 vCPUs (AMD EPYC, Intel Xeon).", "PBEsol single point with optical matrix elements, in VASP, 6 runs (208 atoms): 1,221 to 2,609 s each on 32 vCPUs (AMD EPYC, Intel Xeon).", "LDA single point with optical matrix elements, in VASP, 6 runs (208 atoms): 1,172 to 2,125 s each on 32 vCPUs (AMD EPYC)."]}